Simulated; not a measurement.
{"material": "amorphous Al₃₄Ti₁₃Te₅₃ oxide", "nominal_atomic_percent": {"Al": 12.01, "O": 64.66, "Te": 18.73, "Ti": 4.59}, "how_its_cells_were_made": "The learned potential PET-MAD-S 1.6 cooled 6 melts of about 100 atoms (starting temperature 2800 to 3300 K) at 62 to 73 K/ps, with its pressure corrected to DFT's, to 45% of their starting temperature, and then to 300 K in a few ps. VASP, in r²SCAN+rVV10 without spin, then relaxed each glass's atoms and volume at 0 K. Springs kept the hot anions from pairing. So fast a quench leaves more disorder than a real glass has, and the composition may really crystallise or unmix.", "cells": 6, "density": {"method": "The volume that VASP's r²SCAN+rVV10 gave after the learned potential's quench.", "known_error": "It was 4% from the measured density (root mean square) in 45 oxide glasses and dense films.", "g_per_cm3": 4.67}, "thermal_conductivity": {"method": "Calculated by the harmonic theory of Allen and Feldman, in r²SCAN+rVV10 without spin, by our plane-wave PAW DFT code. That relaxed each cell's atoms again at its volume, to 0.003 eV/Å, and found its force constants by perturbation theory, at 500 eV and Γ. They were interpolated to 4×4×4 wavevectors, with the long-ranged forces of the Born charges. A mode's diffusivity sums its couplings to the others by the heat flux, and we gave that sum's delta function a Gaussian's standard deviation of 1.1 to 1.2 meV, which is four spacings of the lower half of the modes. The modes have Bose–Einstein statistics, and the structure is frozen at every temperature. Anharmonicity, the long free paths of sound waves, any electrons' heat and a film's interfaces are left out.", "known_error": "It usually reads low, and it failed its check on films. For about 55 bulk oxide glasses at room temperature, it gave a median 0.8 of the measured value, and 0.65 to 1.1 for eight in ten. About a quarter of those were measured as diffusivities, which we multiplied by our own heat capacities. For 19 oxide and nitride films the median was 0.8 too, but that range was 0.5 to 1.6, and it predicted the changes between one laboratory's films no better than assuming none. In–Zn and In–Ga–Zn oxides read 0.45 to 0.75, and no oxide of Hf or Zr could be checked. Other temperatures are nearly unchecked, and the cold values can be much lower still, as Si₃N₄'s was at 100 K.", "numerical_tests": "In tests on three to fourteen oxide cells each, other k-points, a higher cutoff or HSE06 moved the value at 300 K by under 2%. Twice the atoms moved Al₂O₃'s by 2%, and SiO₂'s by −1 ± 8%. VASP's force constants, with our own sum, agreed within 3% in two cells.", "cautions": ["Some of these results are doubtful; see the notes after them."], "at_300_k_w_per_m_k": 0.649, "its_standard_error_over_the_cells": 0.03, "by_cell_at_300_k_w_per_m_k": {"1": 0.693, "2": 0.636, "3": 0.641, "4": 0.531, "5": 0.657, "6": 0.737}, "thermal_diffusivity_at_300_k_mm2_per_s": 0.302, "by_temperature_w_per_m_k": {"100 K": 0.33, "150 K": 0.451, "200 K": 0.538, "250 K": 0.602, "300 K": 0.649, "400 K": 0.709, "500 K": 0.744, "600 K": 0.765}, "notes_on_the_results": {"cautions": ["In cells 1 and 2, some interpolated modes away from Γ are imaginary, and are left out."]}}, "minimum_thermal_conductivity": {"method": "Cahill and Pohl's formula, for comparison, with the speeds of sound from Voigt's averages of VASP's r²SCAN+rVV10 elastic constants. For those a learned potential proposed how the ions follow a strain.", "known_error": "For about 75 oxides and nitrides, the value at 300 K was a median 1.0 times the measured one, and 0.7 to 1.6 for eight in ten. Such cells' Young's moduli average about a fifth under the measured ones, so the speeds are probably a tenth low.", "longitudinal_and_transverse_speeds_km_per_s": [4.05, 2.34], "at_300_k_w_per_m_k": 0.77, "at_high_temperature_w_per_m_k": 0.83}, "thermodynamics": {"method": "Our harmonic sums over the same r²SCAN+rVV10 modes of our DFT code, at constant volume.", "known_error": "They weren't checked against measurements. They leave out anharmonicity, expansion, the glass transition and the configurational entropy.", "heat_capacity_j_per_g_k": {"100 K": 0.195, "150 K": 0.286, "200 K": 0.36, "250 K": 0.416, "300 K": 0.459, "400 K": 0.516, "500 K": 0.55, "600 K": 0.571}, "vibrational_entropy_at_300_k_j_per_k_and_mole_of_atoms": 19.8, "zero_point_energy_mev_per_atom": 72.6}, "vibrations": {"method": "Our sums over the same harmonic r²SCAN+rVV10 modes and Allen–Feldman diffusivities of our DFT code, with the cells pooled. A participation ratio is 1 where all atoms share a mode's energy equally.", "known_error": "They weren't checked against measurements. In four cells of various glasses, VASP's wavenumbers agreed within about 5 cm⁻¹ (root mean square). So small a cell describes the lowest band poorly, and overstates a localised mode's participation ratio.", "columns": ["per cent of the modes", "their mean diffusivity in mm²/s", "per cent of the conductivity at 300 K", "their mean participation ratio at Γ", "per cent of the infrared intensity at Γ, by the Born charges of every cell"], "by_wavenumber_per_cm": {"0 to 50": [2.7, 0.65, 7.8, 0.21, 0.3], "50 to 100": [8.4, 0.407, 15.2, 0.24, 1.1], "100 to 150": [8.4, 0.329, 12.1, 0.31, 1.9], "150 to 200": [8.1, 0.314, 10.8, 0.41, 3.0], "200 to 250": [8.1, 0.31, 10.4, 0.42, 4.6], "250 to 300": [8.0, 0.315, 9.9, 0.41, 6.1], "300 to 350": [7.3, 0.299, 8.1, 0.39, 6.4], "350 to 400": [6.2, 0.262, 5.7, 0.37, 6.3], "400 to 450": [5.4, 0.232, 4.1, 0.29, 5.3], "450 to 500": [5.2, 0.207, 3.2, 0.26, 6.3], "500 to 550": [4.8, 0.194, 2.6, 0.24, 7.5], "550 to 600": [4.5, 0.191, 2.2, 0.23, 9.5], "600 to 650": [4.1, 0.217, 2.0, 0.21, 8.4], "650 to 700": [3.8, 0.223, 1.7, 0.21, 8.1], "700 to 750": [3.8, 0.217, 1.5, 0.19, 7.8], "750 to 800": [3.7, 0.204, 1.2, 0.15, 6.9], "800 to 850": [3.4, 0.21, 1.0, 0.15, 4.3], "850 to 900": [2.3, 0.16, 0.5, 0.1, 3.4], "900 to 950": [1.3, 0.12, 0.2, 0.05, 2.2], "950 to 1000": [0.4, 0.077, 0.0, 0.03, 0.7]}}, "dielectric_response": {"method": "Perturbation theory in r²SCAN+rVV10 by our DFT code, on a shifted 2×2×2 mesh, with the ions' part from the harmonic modes at Γ. One soft mode can dominate that part in a cell, so these are medians over every cell.", "known_error": "These weren't themselves checked against measurements. In 356 oxide cells both constants were a median 2% above those of a method in VASP, whose static constant erred by about 25% against measured oxides. That one was 1.6 to 1.8 times too high for five of nine films with much La or Zr, and only 0.4 to 0.6 of the four highest measured constants, those of Nb₂O₅, SrTa₂O₆, LaLuO₃ and a bismuth borate.", "electronic_dielectric_constant": 4.03, "static_dielectric_constant": 16.6, "mean_born_charges_e": {"Al": 3.14, "O": -2.09, "Te": 4.07, "Ti": 4.66}}, "run_times": ["r²SCAN+rVV10 relaxation, perturbation theory with a field and Allen–Feldman sums in our DFT code, 6 runs (99 to 102 atoms): 458 to 698 s each on 16 vCPUs (AMD EPYC)."]}